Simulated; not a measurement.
{"property": "binding energies and charge levels of a defect pair", "host": "bulk 2H-MoS₂", "formula": "MoS2", "space_group": "P6_3/mmc", "defect": "Nb on a site of Mo next to an interstitial H", "symbol": "Nb_Mo–H_i", "method": "The defects' values and the gaps are calculated by DFT, and not measured. The main ones are the hybrid HSE06's, with r²SCAN's beside them where those were obtained. The program is the DFT code, a plane-wave PAW code, at 420 eV, with one mean-value k-point in each supercell. In every functional the cell is held at the measured lattice, and the host's sites and the distances between them are r²SCAN's. At each charge r²SCAN relaxed many starts in the small cell (sites, bonds made or broken, spins and random moves), and the best of those in the main cell. HSE06 then relaxed the best few at the charges that might be stable, with further starts where a carrier might settle on one atom. Charged cells have Kumagai and Oba's correction (Phys. Rev. B 89, 195205), by our own code, with the static permittivity. Band edges are the perfect crystal's in the same functional, a hybrid's from a coarse mesh plus r²SCAN's change to a fine one, and they aren't shifted to the measured gap. A hybrid's band edges have the atoms where its own relaxed perfect supercell has them. As a check of the size, r²SCAN's lowest structures were relaxed again in the large cell. There is no spin–orbit coupling, dispersion term or vibrational energy. Each run's spin is collinear and fixed. Open shells with no net spin were tried only on dangling bonds in a covalent crystal, or where some moments had turned over by themselves. Holes on separate anions were mostly tried only with parallel spins, so their net spin is undecided.", "known_error": "Against 60 measured levels of pairs, most of them in Si and none a deep one in an oxide, this method's HSE06 missed by 0.09 eV on average and by at most 0.42, so close levels or spins may be in the wrong order, and 14 of the 60 came out metastable or at or beyond a band's edge. Against 18 measured binding energies HSE06 missed by 0.21 eV on average and by at most 0.74, nearly always binding too strongly. Other functionals' values weren't checked against measurements. Levels in wide-gap oxides and nitrides are probably less sure, since they move with the share of exact exchange. The large cell moved about 95% of r²SCAN's levels and bindings by 0.09 eV or less, though it tends to move a layered host's further. Searching 61 defects again, with three times the random moves, found a lower state in HSE06 for 5 of them, by 0.2 to 0.5 eV, and at 7 of 183 stable charges.", "definitions": "The two parts are nearest neighbours of their kinds of site, and an interstitial lies beside its partner or on an atom beside it. A binding energy is the separate parts' energy less the pair's, so it's positive where they attract. At a fixed charge the parts share it in the cheapest way that their counted states allow, which may leave a hole (h⁺) or an electron (e⁻) to the crystal. At a given Fermi level each has its own stable charge, and electrons come and go at that level. A neutral defect is the lowest of its neutral state and its charged ones with their carriers given to the crystal, at the band's edge or self-trapped. Each charge has the lowest sites, shape and spin that were found for it, so a level may join states on unlike sites. Levels are thermodynamic. Stable charges, structures and unlabelled values are HSE06's. A level at or just beyond an edge is of a localised state, and may lie inside the real gap, above all where HSE06's is too narrow. Another functional's values are for the same charges, from its own valence band, and may lie outside its own gap. They're left out where no such state was obtained in it, or its lowest isn't counted. A state isn't counted if a carrier has over 30% of its weight spread on the far half of the atoms, so shallow, hydrogen-like levels are missing, and such a donor or acceptor shows as charged across the gap. Nor is one in which the host breaks down at an extreme charge, by joining its anions with more holes than the parts bring or by further atoms leaving their sites, though most that have a milder charge's shape do count, as do most pairs with v_O at +2. Such states weren't searched in full. A state's energy is its cell's less the perfect cell's, with its electrons exchanged at the valence band's top and no reservoir for its atoms. Its nearest atoms are in Å from its middle. An atom's moment is the spin in its share of the cell, which can be a neighbour's dangling bond's. A small v is a vacancy.", "notes_with_values_in_HSE06_unless_they_name_another_method": [], "band_gap_eV": {"HSE06": 1.33, "r2SCAN": 1.0}, "binding_energies": {"at_fixed_charge": [{"reaction": "Nb_Mo(-1) + H_i(+1) → Nb_Mo–H_i(0)", "binding_eV": {"HSE06": 0.51, "r2SCAN": 0.58, "r2SCAN_in_the_large_cell": 0.56}}], "by_fermi_level_in_HSE06": [{"fermi_level": "the valence band's top", "reaction": "Nb_Mo(-1) + H_i(+1) → Nb_Mo–H_i(0)", "binding_eV": {"HSE06": 0.51}}, {"fermi_level": "mid-gap", "reaction": "Nb_Mo(-1) + H_i(+1) → Nb_Mo–H_i(0)", "binding_eV": {"HSE06": 0.51}}, {"fermi_level": "the conduction band's bottom", "reaction": "Nb_Mo(-1) + H_i(-1) → Nb_Mo–H_i(0) + 2 e⁻", "binding_eV": {"HSE06": -0.1}}], "between_neutral_defects_in_HSE06": {"binding_eV": {"HSE06": 1.41}, "with_their_carriers_in_the_crystal": ["Nb_Mo(-1)"]}}, "stable_charges_in_HSE06": [0], "charge_transition_levels": [], "levels_at_or_just_beyond_an_edge_in_HSE06": [{"transition": "(0/-1)", "above_valence_band_eV": {"HSE06": 1.39, "r2SCAN": 1.11, "r2SCAN_in_the_large_cell": 1.1}, "below_conduction_band_in_HSE06_eV": -0.06}], "parts_alone": {"Nb_Mo": {"stable_charges_in_HSE06": [-1], "charge_transition_levels": []}, "H_i": {"stable_charges_in_HSE06": [1, 0, -1], "charge_transition_levels": [{"transition": "(+1/0)", "above_valence_band_eV": {"HSE06": 0.9, "r2SCAN": 0.66, "r2SCAN_in_the_large_cell": 0.66}, "below_conduction_band_in_HSE06_eV": 0.42}, {"transition": "(0/-1)", "above_valence_band_eV": {"HSE06": 1.15, "r2SCAN": 0.85, "r2SCAN_in_the_large_cell": 0.83}, "below_conduction_band_in_HSE06_eV": 0.18}]}}, "states": [{"method": "HSE06", "charge": 0, "stable_for_fermi_levels_eV": [0.0, 1.33], "net_spin_μB": 0, "structure": "One H lies between the sites, with 1 S at 1.36 Å. One Nb lies on a 6-fold site of Mo, with 6 S at 2.42 to 2.45 Å. Those two atoms are 3.51 Å apart.", "energy_eV": {"HSE06": 387.319}, "of_which_Kumagai_Oba_correction_eV": 0, "nearest_atoms": ["H 0.00 1.06 1.40", "Nb 0.00 -1.06 -1.40", "S 0.00 0.87 0.06", "S 1.63 -1.95 -2.96", "S -1.62 -1.95 -2.96", "S 1.63 -1.95 0.16", "S -1.63 -1.95 0.16", "S 0.00 0.87 -2.91", "S -1.57 1.75 3.24", "S 1.60 1.75 3.24", "S 0.01 -1.00 3.24", "Mo 1.60 -3.77 -1.40", "Mo -1.60 -3.77 -1.40", "Mo 3.19 -1.00 -1.40", "Mo -3.19 -1.00 -1.40", "S -1.59 3.61 0.14", "S 1.60 3.61 0.14", "Mo -1.63 1.79 -1.40", "Mo 1.63 1.79 -1.39"], "next_state_found": {"method": "HSE06", "higher_by_eV": {"HSE06": 0.25}, "net_spin_μB": 0, "structure": "One Nb lies on a 6-fold site of Mo, with 6 S at 2.43 Å. One H lies between the sites, with 3 Mo at 1.84 to 1.85 Å. Those two atoms are 3.69 Å apart."}}, {"method": "HSE06", "charge": -1, "stable_for_fermi_levels_eV": null, "net_spin_μB": 1, "structure": "One H lies between the sites, with 2 Mo at 1.77 to 1.99 Å and 1 Nb at 1.95 Å. One Nb lies on a 6-fold site of Mo, with 1 H at 1.95 Å and 6 S at 2.42 to 2.46 Å. Those two atoms are 1.95 Å apart. Its largest moments, in μB, are 0.56 on Mo and 0.22 on Mo.", "energy_eV": {"HSE06": 388.707}, "of_which_Kumagai_Oba_correction_eV": 0.123}, {"method": "HSE06", "charge": -2, "stable_for_fermi_levels_eV": null, "net_spin_μB": 0, "structure": "One H lies between the sites, with 1 S at 1.41 Å. One Nb lies on a 6-fold site of Mo, with 6 S at 2.43 to 2.48 Å and 1 H at 3.09 Å. Those two atoms are 3.09 Å apart.", "energy_eV": {"HSE06": 390.339}, "of_which_Kumagai_Oba_correction_eV": 0.493}], "search": {"charges_tried": [-4, -3, -2, -1, 0, 1, 2], "r2SCAN_relaxations_in_the_small_cell": 317, "r2SCAN_relaxations_in_the_main_cell": 21, "HSE06_relaxations": 9}, "host_crystal": {"lattice": "measured (Physical Review B 65, 0921051, 2002), with the atoms relaxed in r²SCAN", "primitive_cell_Å": ["3.1690 0.0000 0.0000", "-1.5845 2.7444 0.0000", "0.0000 0.0000 12.3240"], "atoms_Å": ["Mo 0.0000 1.8296 3.0810", "Mo 1.5845 0.9148 9.2430", "S 0.0000 1.8296 7.6898", "S 1.5845 0.9148 4.6342", "S 1.5845 0.9148 1.5278", "S 0.0000 1.8296 10.7962"], "static_permittivity_in_r2SCAN_xx_yy_zz": [14.9, 14.9, 6.0], "supercells": {"small": {"atoms": 72, "nearest_image_Å": 11}, "main": {"atoms": 120, "nearest_image_Å": 12.7, "matrix": [[4, 0, 0], [0, -1, -1], [3, 5, 0]], "k_point": [0.23, 0.27, 0.25]}, "large": {"atoms": 240, "nearest_image_Å": 17.6}}}, "run_times": ["search of many r²SCAN relaxations, four at a time, in the small cell, 11 runs (72 to 73 atoms): 493 to 2,555 s each on 16 vCPUs (AMD EPYC).", "r²SCAN relaxation, in the main cell, 22 runs: 50 to 156 s each on 8 vCPUs (AMD EPYC).", "HSE06 band edges, in the primitive cell (6 atoms): 14 s on 32 vCPUs (AMD EPYC).", "r²SCAN band edges, in the primitive cell, 2 runs (6 atoms): 10 s each on 32 vCPUs (AMD EPYC).", "HSE06 relaxation, in the main cell, 10 runs: 6 to 36 s each on one H100.", "r²SCAN relaxation, in the large cell: 50 s on 32 vCPUs (AMD EPYC).", "r²SCAN relaxation, in the large cell, 2 runs: 5 to 9 s each on one H100.", "HSE06 band edges, in the primitive cell (6 atoms): 107 s on 16 vCPUs (Intel Xeon)."]}